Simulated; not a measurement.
{"formula": "Ta2Nb5Co6", "space_group": "R-3m", "property": "magnetic ordering temperature, exchange couplings and magnons", "method": {"name": "r²SCAN linear response, with a classical Monte Carlo", "program": "The DFT code and UppASD 6.0.2"}, "notes": ["The spins are turned slightly, with all the electrons free to relax, and the energy is mapped on E = −Σ J e·e over pairs of unit vectors, so a positive J favours parallel spins.", "The response is on a k-mesh of 500 points, with 142 empty bands and a smearing of 0.1 eV.", "The model leaves out anisotropy, which can hold a collinear order against a small gain.", "The Curie–Weiss temperature is much rougher than an ordering temperature, and can have the wrong sign where couplings compete.", "A coupling's neighbours are the number of such pairs that an atom of its first site has, on average.", "The values leave out spin–orbit coupling.", "The remaining notes are on the crystal's structure and ground state.", "r²SCAN puts the magnetic metals Cr, Fe and Co too low in energy beside many of their compounds, so one that has been made can seem unstable, most of all where that element is among its competing phases.", "r²SCAN can give a metal moments that are too large, or that the real one lacks, and can choose the wrong order."], "caution": "Some of these results are doubtful; see the notes after them.", "values": {"neel_temperature_K": null, "mean_field_temperature_K": null, "curie_weiss_temperature_K": -198, "model_keeps_the_order": false, "magnon_bandwidth_meV": null, "mean_spins_with_what_they_induce_μB": {"Co": 0.88}, "chief_couplings": [{"pair": "Co–Co", "distance_Å": 2.42, "neighbours": 1.33, "spins": "opposed", "J_meV": -17.9}, {"pair": "Co–Co", "distance_Å": 2.42, "neighbours": 0.667, "spins": "parallel", "J_meV": 13.7}, {"pair": "Co–Co", "distance_Å": 2.54, "neighbours": 0.667, "spins": "parallel", "J_meV": 14.8}, {"pair": "Co–Co", "distance_Å": 2.54, "neighbours": 1.33, "spins": "opposed", "J_meV": -7.6}, {"pair": "Co–Co", "distance_Å": 4.3, "neighbours": 1.33, "spins": "parallel", "J_meV": 6.6}, {"pair": "Co–Co", "distance_Å": 4.3, "neighbours": 2.67, "spins": "opposed", "J_meV": 1.2}, {"pair": "Co–Co", "distance_Å": 4.38, "neighbours": 2, "spins": "33% opposed", "J_meV": -2.2}, {"pair": "Co–Co", "distance_Å": 4.97, "neighbours": 6, "spins": "parallel", "J_meV": {"from": -5.6, "to": -0.1}}, {"pair": "Co–Co", "distance_Å": 5.07, "neighbours": 1, "spins": "opposed", "J_meV": -2.5}, {"pair": "Co–Co", "distance_Å": 5.21, "neighbours": 4, "spins": "33% opposed", "J_meV": -1.8}]}, "structure": {"cell": {"a": 4.966, "c": 26.127}, "sites": [["Ta", "6c", 0, 0, 0.1655], ["Nb", "3a", 0, 0, 0], ["Nb", "6c", 0, 0, 0.3462], ["Nb", "6c", 0, 0, 0.4508], ["Co", "18h", 0.1627, 0.8373, 0.7457]], "relaxed_in": "r²SCAN", "starting_structure": "a calculated one from the Open Quantum Materials Database"}, "ground_state": {"method": "r²SCAN", "program": "dft", "energy_above_hull_meV_per_atom": 39, "magnetic_order": "antiferromagnetic", "kind_of_order_is_decided_in_this_method": false}, "notes_on_the_results": {"notes": ["With all its spins parallel, the crystal lies 9.4 meV per spin above this order in r²SCAN, which is far less than in the model. So its spins don't follow the model, and none of these values can be relied on.", "In this calculation it is a metal.", "All of one atom's couplings add up to: Co +48.8 meV. In such a sum each counts as positive where it favours this order. The model fades them out between 7 and 14 Å, and each sum is of the faded ones, though the chief couplings are given whole. Couplings that aren't listed change these sums markedly. Pairs that the crystal's symmetry relates have different couplings in this order, which no Heisenberg model on a rigid lattice would give. One cause may be that the order strains the cell, so that the pairs' lengths differ from those listed by up to 0.07 Å. The couplings are therefore averaged, and then add up to: Co −11.4 meV. In the model, parallel spins lie 20 meV per spin above this order, with the structure held.", "Cooled in UppASD, the model ends in a spiral or canted state, 23 meV per spin below this order. In that state the Co–Co pairs at 4.30 Å that are opposed in this order have a mean cosine of +1.00, and the Co–Co pairs at 4.97 Å that are parallel in this order have a mean cosine of −0.50. That is for the averaged couplings. With those that were calculated, a small turn lowers this order's energy.", "In a classical Monte Carlo (UppASD) the cooled state orders at 74 K, against 136 K in mean field. Since that state isn't the collinear order that was calculated, neither of its temperatures is given as a value. Couplings from small turns may not hold so far from the calculated order, so they suggest only that turning some spins would lower it. In one direction its order has next to no stiffness, since its layers or chains are hardly coupled or since couplings cancel, and a lone layer or chain of such spins never quite orders. So the Monte Carlo's figure is only an estimate: the temperature at which the order spreads across the finite sample that was simulated, or across one of its layers. Whether and where the real crystal orders would depend on its anisotropy and on quantum fluctuations, which are left out.", "The remaining notes are on the crystal's structure and ground state.", "The magnetic order is undecided, since the lowest states are too close to rank with confidence.", "In its magnetic order, a distortion strains the crystal by up to 1.5% and shifts atoms by up to 0.01 Å, which is averaged out in the structure that is given."]}, "run_times": {"this_property": ["r²SCAN single point (13 atoms, 100 k-points, spin-polarised, light settings): 35 s on 4 vCPUs (AMD EPYC).", "r²SCAN single point with exchange couplings (13 atoms, 500 k-points, spin-polarised): 2.3 h on 16 vCPUs (Intel Xeon).", "UppASD, classical Heisenberg Monte Carlo temperature scan with the model's ground state (6 spins and 1,116 couplings per cell, supercells of some thousands of spins): 2.5 min on 16 vCPUs (AMD EPYC).", "Together these used 38 vCPU-hours."]}}